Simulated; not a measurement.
{"formula": "NaLi2PO4", "space_group": "Pnma", "property": "Bader charges", "method": {"name": "r²SCAN, with Bader's analysis of the density", "program": "our DFT code", "known_error": "In our tests on over 100 crystals, our DFT code's and VASP's mean charges of an element differed by 0.01 e in the median, and by about 0.3 e at most, in perchlorates, where our DFT code's match a calculation with all the electrons."}, "notes": ["A Bader charge is not an oxidation state: in a salt it's usually smaller, and in an alloy it also counts how the atoms share the space.", "Our own script averages the atoms' charges, and gives any maximum of the density on a bond between two like atoms of a non-metal or metalloid to those atoms.", "The remaining notes are on the crystal's structure and ground state.", "The gap in r²SCAN is typically 20 to 30% too narrow, by our tests."], "structure": {"cell": {"a": 9.944, "b": 6.867, "c": 4.899}, "sites": [["Na", "4c", 0.1122, 0.25, 0.2389], ["Li", "8d", 0.1558, 0.0004, 0.7092], ["P", "4c", 0.4027, 0.25, 0.7023], ["O", "4c", 0.0562, 0.25, 0.7428], ["O", "4c", 0.3804, 0.25, 0.3888], ["O", "8d", 0.1618, 0.5657, 0.3251]], "relaxed_in": "r²SCAN", "starting_structure": "a measured one from the Crystallography Open Database"}, "values": {"mean_charges_e": {"Na": 0.88, "Li": 0.9, "P": 3.87, "O": -1.64}, "mean_basin_volumes_Å3": {"Na": 8.3, "Li": 3.0, "P": 2.8, "O": 16.6}}, "ground_state": {"method": "r²SCAN", "program": "our DFT code", "energy_above_hull_meV_per_atom": 0, "magnetic_order": "none"}, "run_times": {"this_property": ["Our DFT code, r²SCAN single point with Bader charges (32 atoms, 120 k-points): 18 s on 16 vCPUs (AMD EPYC)."]}}